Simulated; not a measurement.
{"formula": "SrSe2", "space_group": "I4/mcm", "property": "relaxed structure and formation energy", "method": {"name": "r²SCAN+rVV10", "program": "dft", "known_error": "On compounds with a large volume per atom in our tests, it missed measured formation enthalpies by 0.06 eV per atom and volumes by 1.7% on average. Its competing phases and elements may have used any of our builds. Put on one zero, their energies agreed within 0.13 meV per atom in nine of ten, but about one magnetic run in fifty ended in another state."}, "notes": ["A learned potential took the relaxation's first steps, and DFT finished it. No distortion of lower symmetry was looked for, except any that an order of spins or orbitals brings, so the crystal may be unstable against one.", "The hull is built from a list of measured and predicted phases of these elements, in the same method. Most of those were relaxed by a learned potential and then loosely by DFT, which in a few left the potential's cell as it was.", "The formation energy is relative to fcc Sr (ferromagnetic in r²SCAN+rVV10, unlike the real metal; the moments lower that metal by about 8 meV per Sr atom) and trigonal Se."], "caution": "Some of these results are doubtful; see the notes after them.", "structure": {"cell": {"a": 6.425, "c": 7.945}, "sites": [["Sr", "4a", 0, 0, 0.25], ["Se", "8h", 0.1321, 0.6321, 0]], "relaxed_in": "r²SCAN+rVV10", "before_relaxation": {"source": "a calculated one from the Alexandria database", "space_group": "I4/mcm", "cell": {"a": 6.468, "c": 8.1}, "sites": [["Sr", "4a", 0, 0, 0.25], ["Se", "8h", 0.1331, 0.6331, 0]]}}, "values": {"formation_energy_eV_per_atom": -1.585, "energy_above_hull_meV_per_atom": 6, "cohesive_energy_eV_per_atom": 4.03, "band_gap_eV": 0.95, "gap_is_direct": false, "least_direct_gap_eV": 1.89, "density_g_per_cm3": 4.97, "volume_Å3_per_atom": 27.33, "magnetic_order": "none", "dimensions_of_bonding": 3, "is_polar": false, "nearest_neighbours_Å": {"Se–Se": 2.4, "Sr–Se": 3.2}, "neighbours": {"Sr": "8 Se at 3.20 Å [distorted SrSe₈ square antiprism]", "Se": "1 Se at 2.40 Å and 4 Sr at 3.20 Å"}, "shortest_distances_of_other_pairs_Å": {"Sr–Sr": 3.97}, "lowest_mixture_of_other_formulas": [{"formula": "SrSe", "space_group": "Fm-3m", "share_of_atoms": 0.667, "formation_energy_eV_per_atom": -2.388, "structure_is_from": "the Materials Project"}, {"formula": "Se", "share_of_atoms": 0.333}], "energy_above_that_mixture_meV_per_atom": 6}, "notes_on_the_results": {"notes": ["Through its 8 Se, Sr shares faces with 2 Sr, edges with 4 Sr, and corners with 8 Sr.", "Learned potentials relaxed some other structures of this formula and put them higher, and DFT didn't calculate them, so one may still be lower. The nearest are in space groups C2/c and Pa-3, and are estimated to lie about 30 and 110 meV per atom higher.", "The relaxed crystal is itself among the listed phases, one built by analogy.", "No moments survive from a start with parallel spins.", "The band gap is indirect, from the zone-boundary point k = (0, 0, 1) to a point near k = (0.26, 0.26, 0). The least direct gap lies at a point near k = (0.23, 0.23, 0). Here k is in the reciprocal axes of the conventional cell.", "At its size, the gap in r²SCAN+rVV10 is typically 20 to 40% too narrow, by our tests, and can be under half the real one."]}, "run_times": {"relaxation_and_ground_state": ["The learned potential PET-MAD, first guess at the structure, which DFT may not use (6 atoms): 11 s on 4 vCPUs (AMD EPYC).", "r²SCAN+rVV10 single point, 2 runs (6 atoms): 7 s (75 k-points, spin-polarised) and 7 s (6×6×6 k-mesh) on 4 vCPUs (AMD EPYC).", "r²SCAN+rVV10 relaxation (6 atoms, 75 k-points, 6 steps): 11 s on 4 vCPUs (AMD EPYC).", "r²SCAN+rVV10 single point with band energies, 3 runs (6 atoms, 75 k-points): from 6 s (bands at 27 k-points) to 13 s (bands at 60 k-points) on 4 vCPUs (AMD EPYC), summing to 30 s.", "Together these used 4.4 vCPU-minutes."]}}